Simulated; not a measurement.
{"formula": "Ba6IrPd2Au", "space_group": "R3", "property": "plasma frequency and Fermi velocity", "method": {"name": "r²SCAN", "program": "The DFT code and BoltzTraP2 26.3.1", "known_error": "In our tests on 28 metals, its plasma frequencies missed the measured ones by 13% in the median and were mostly too high, most of all in the magnets Fe and FeSn, at 1.7 and 2.6 times the measured."}, "notes": ["BoltzTraP2 interpolated the bands from 294 irreducible k-points. The sums over the Fermi surface are at 300 K, without spin–orbit coupling. The plasma frequency is Drude's, unscreened. All electrons are taken to have one mean free path λ, which isn't calculated. Correlations that make electrons heavier are left out.", "These are the figures of the magnetic order that is given, and can change much with that order."], "caution": "The crystal's structure or ground state is in some doubt; see the notes after the results.", "structure": {"cell": {"a": 7.868, "c": 22.415}, "sites": [["Ba", "9b", 0.0051, 0.326, 0], ["Ba", "9b", 0.0083, 0.6963, 0.8408], ["Ir", "3a", 0, 0, 0.9241], ["Pd", "3a", 0, 0, 0.2529], ["Pd", "3a", 0, 0, 0.7461], ["Au", "3a", 0, 0, 0.4246]], "relaxed_in": "r²SCAN", "starting_structure": "a calculated one from the Alexandria database"}, "values": {"plasma_frequency_eV": 2.03, "rms_fermi_velocity_1e5_m_per_s": 3.37, "resistivity_times_mean_free_path_1e-16_ohm_m2": 43.5, "lowest_plasma_frequency_eV": 1.85, "highest_plasma_frequency_eV": 2.36, "resistivity_times_mean_free_path_along_best_axis_1e-16_ohm_m2": 33.6, "resistivity_times_mean_free_path_along_worst_axis_1e-16_ohm_m2": 51.0, "spin_polarisation_of_current_percent": -20}, "ground_state": {"method": "r²SCAN", "program": "dft", "energy_above_hull_meV_per_atom": 57, "magnetic_order": "ferromagnetic", "kind_of_order_is_decided_in_this_method": false}, "notes_on_the_results": {"notes": ["The plasma frequency is 1.85 eV in the ab plane and 2.36 along c, with a root mean square of 2.03.", "The resistivity times λ is 51.0 × 10⁻¹⁶ Ω m² in the ab plane and 33.6 along c, with a harmonic mean of 43.5.", "The mean plasma frequency is 1.29 eV for the majority spin and 1.57 eV for the minority spin, which add in squares. In these sums the two spins have 0.17 and 0.38 states per eV and atom, with root-mean-square velocities of 3.81 and 3.15 × 10⁵ m/s. With one relaxation time, the current's spin polarisation is 20%, in favour of the minority spin.", "The remaining notes are on the crystal's structure and ground state.", "The magnetic order is undecided, since no order with opposed spins was tried. DFT often gives a metal weak moments that the real one lacks, so this one's may not be real."]}, "run_times": {"this_property": ["r²SCAN single point with band energies, 5 runs (10 atoms, 245 k-points, spin-polarised): from 35 s (bands at 40 k-points) to 2.6 min (bands at 320 k-points) on 16 vCPUs (AMD EPYC), summing to 7.5 min.", "BoltzTraP2, band interpolation and Boltzmann transport, 3 runs (10 atoms, 8 bands): from 3 s (40 irreducible k-points) to 3 s (294 irreducible k-points) on 4 vCPUs (AMD EPYC), summing to 9 s.", "Together these used 2.0 vCPU-hours."]}}